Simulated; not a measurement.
{"formula": "MgZr3C2", "space_group": "P6_3/mmc", "property": "surface energy and work function", "of": {"face": "(1 0 -1 0)", "termination": "0.5 Mg (out of MgZr), with Zr (out of ZrC) at 0.96 Å, C (out of ZrC) at 1.93 Å, Mg0.5Zr (out of MgZr) at 2.90 Å and ZrC at 3.86 Å beneath it as cut"}, "method": {"name": "r²SCAN on a slab", "program": "dft", "known_error": "In our r²SCAN tests, work functions were 0.2 eV too low on average and up to 0.7 (37 faces of 16 crystals), and five elements' mean surface energies within 21% of measurement; compounds' are untested."}, "notes": ["The surface stress is rough: in our test on one face of a metal, it went from 0.8 to 1.9 N/m with the mesh and the thickness.", "The cut isn't flat, but goes round some atoms.", "The cut breaks 28.1 Zr–Zr (3.22 to 3.34 Å), 11.2 Zr–C (2.25 to 2.40 Å), 5.6 Mg–Mg (3.34 Å) and 5.6 Mg–Zr (3.36 Å) bonds per nm², for the two new faces together.", "The slab is bare and stoichiometric. A learned potential (PET-OMat) chose its cut and starting positions, from which r²SCAN relaxed it. A reconstruction may have been missed, and no other thickness was tried."], "structure": {"cell": {"a": 3.344, "c": 21.312}, "sites": [["Mg", "2b", 0, 0, 0.25], ["Zr", "2a", 0, 0, 0], ["Zr", "4f", "1/3", "2/3", 0.121], ["C", "4f", "1/3", "2/3", 0.5667]], "relaxed_in": "r²SCAN", "starting_structure": "a calculated one, made by putting other elements into a structure from the Materials Project or the Crystallography Open Database and relaxing it with the learned potential PET-OMat", "slab": {"atoms": 48, "thickness_A": 11.6, "surface_cell": {"a": 3.34, "b": 21.31, "gamma": 90.0}}}, "values": {"surface_energy_J_per_m2": 1.79, "work_function_eV": 3.28, "tensile_surface_stress_averaged_over_directions_N_per_m": 0.9, "outer_atoms_move_out_from_slab_middle_A": {"Mg": -0.87}}, "ground_state": {"method": "r²SCAN", "program": "dft", "energy_above_hull_meV_per_atom": 21, "magnetic_order": "none"}, "run_times": {"this_property": ["The learned potential PET-OMat, first guess at the structure, which DFT may not use (12 atoms): 10 s on 4 vCPUs (Intel Xeon).", "The learned potential PET-OMat, screening and relaxations of candidate slabs, 4 runs: from 70 s (at most 112 atoms, 1 face) to 2.7 min (at most 112 atoms, 12 faces) on 16 vCPUs (AMD EPYC), summing to 7.3 min.", "r²SCAN relaxation in a fixed cell, 3 runs (cell with vacuum): from 31 s (12 atoms, 121 k-points, 4 steps) to 1.9 min (48 atoms, 22 k-points, 7 steps) on 16 vCPUs, summing to 3.8 min.", "r²SCAN single point (12 atoms, 289 k-points, cell with vacuum): 35 s on 4 vCPUs (Intel Xeon).", "r²SCAN single point, 5 runs: from 13 s (12 atoms, 1,156 k-points) to 3.9 min (48 atoms, 51 k-points, cell with vacuum) on 16 vCPUs, summing to 6.3 min.", "Together these used 4.7 vCPU-hours.", "These runs were for 3 cuts of its faces together."]}}